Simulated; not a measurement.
{"formula": "Co2SiO4", "space_group": "Pnma", "property": "the elastic constants, and the bulk, shear and Young's moduli, in a hybrid", "method": {"name": "small strains in a hybrid, starting from the crystal as relaxed in r²SCANh", "program": "dft", "run_in": "r²SCANh", "as_run": ["The DFT code strained the relaxed crystal in r²SCANh. Its stresses aren't corrected for its coarse k-mesh, since r²SCAN may not hold this insulator's state."], "in_general": "The crystal is strained slightly along each independent direction, in the hybrid that relaxed it and its own magnetic order. Each cell's atoms are relaxed on a coarse k-mesh, and r²SCAN's change of stress on a fine one corrects for that, except in a magnetic or correlated insulator, or where a strain nearly closes r²SCAN's gap. The moduli are Hill's means at 0 K. The DFT code relaxes the crystal and each strained cell's atoms, and gives the stresses. Our own scripts combine them and fit the constants."}, "notes": ["The DFT code strained the relaxed crystal in r²SCANh. Its stresses aren't corrected for its coarse k-mesh, since r²SCAN may not hold this insulator's state."], "values": {"bulk_modulus_in_GPa": 155, "shear_modulus_in_GPa": 67, "Young's_modulus_in_GPa": 175}, "structure": {"cell": {"a": 10.224, "b": 5.983, "c": 4.774}, "sites": [["Co", "4a", 0, 0, 0], ["Co", "4c", 0.2249, 0.25, 0.4923], ["Si", "4c", 0.4055, 0.25, 0.9273], ["O", "4c", 0.0527, 0.25, 0.7146], ["O", "4c", 0.4079, 0.25, 0.2666], ["O", "8d", 0.1635, 0.533, 0.2806]], "relaxed_in": "r²SCANh", "starting_structure": "a measured one from the Crystallography Open Database"}, "notes_on_the_results": {"notes": ["Elastic constants in GPa (atoms relaxed under strains of about 1%, x along a and y in the plane of a and b, averaged over magnetic domains): C₁₁ = 207, C₁₂ = 106, C₁₃ = 109, C₂₂ = 239, C₂₃ = 112, C₃₃ = 315, C₄₄ = 69.5, C₅₅ = 68.4, C₆₆ = 55.3.", "A polycrystal, by Hill's mean: bulk modulus 155 GPa, shear modulus 66.5 GPa, Young's modulus 175 GPa, Poisson's ratio 0.31."]}, "run_times": {"this_calculation": ["r²SCANh relaxation in a fixed cell for the elastic constants, 13 runs (28 atoms, 16 k-points, spin-polarised): from 1.9 min to 5.8 min (both of those: 5 steps) on 16 vCPUs, summing to 40 min."]}}